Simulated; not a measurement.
{"formula": "Ca2SiO4", "space_group": "C2/c", "property": "refractive index and optical absorption", "method": {"name": "r²SCAN by independent particles, moved to HSE06's gap, without excitons, local fields, phonons or spin–orbit coupling", "program": "dft", "known_error": "In our tests on 54 crystals with direct gaps over 1.2 eV, it missed the refractive index measured below the gap by 3% on average, while Abbe numbers were about a quarter too high, and absorption near the edge was often only half the measured."}, "notes": ["The onsets share the error of HSE06's gap. In our tests on 19 crystals other than halides to which it gave over 6 eV, HSE06 missed the measured gap, mostly an edge of absorption, by 0.65 eV on average, and was usually too narrow.", "The remaining notes are on the crystal's structure and ground state.", "The gap in r²SCAN is typically 20 to 30% too narrow, by our tests."], "values": {"refractive_index_at_long_wavelengths": 1.68, "electronic_permittivity": 2.81, "refractive_index_at_589_nm": 1.69, "refractive_index_at_589_nm_by_polarisation": {"along b": 1.69, "at 36° from a": 1.69, "at 11° from c": 1.7}, "birefringence_at_long_wavelengths": 0.016, "birefringence_at_589_nm": 0.016, "abbe_number": 58, "onset_of_direct_absorption_at_1_per_μm_eV": 6.74, "onset_above_band_gap_eV": 0.4, "onset_of_direct_absorption_at_10_per_μm_eV": 7.48, "direct_absorption_at_589_nm_per_μm": 0, "efficiency_of_an_ideal_solar_cell_0.5_μm_thick_by_direct_absorption_percent": 0.0}, "measured": ["Measured on Ca2SiO4 (β (larnite), P21/c): refractive index 1.715 (at 589 nm).", "Measured on Ca2SiO4 (α, P63/mmc): refractive index 1.724 (at 589 nm, in the basal plane).", "Measured on Ca2SiO4 (larnite): refractive index 1.715 (at 589 nm, single tabulated value).", "Measured on Ca2SiO4 (phase not stated): refractive index 1.724 (at 589 nm, in the basal plane, uniaxial positive form).", "Measured on Ca2SiO4 (larnite, P21/c): size of the birefringence 0.023 (at 589 nm).", "Measured on Ca2SiO4 (β, P21/c): size of the birefringence 0.016."], "structure": {"cell": {"a": 5.763, "b": 10.987, "c": 6.562, "beta": 114.68}, "sites": [["Ca", "4e", 0, 0.0963, 0.25], ["Ca", "4e", 0, 0.803, 0.25], ["Si", "4e", 0, 0.378, 0.25], ["O", "8f", 0.0436, 0.2844, 0.0727], ["O", "8f", 0.2358, 0.0445, 0.6381]], "relaxed_in": "r²SCAN", "starting_structure": "a calculated one from the Alexandria database"}, "ground_state": {"method": "r²SCAN", "program": "dft", "energy_above_hull_meV_per_atom": 52, "magnetic_order": "none"}, "notes_on_the_results": {"notes": ["Every transition is moved up by 1.03 eV, which makes the least direct gap 6.34 eV, as in HSE06. That is also its band gap.", "The transition across r²SCAN's least direct gap, at Γ, is forbidden or nearly so: its Kane energy 2|p|²/m is under 0.01 eV. The first transition at that point whose mean Kane energy is 1 eV or more lies 0.71 eV higher.", "Direct absorption that is under 1 per μm, but can still matter in a thick piece, begins at the least direct gap of 6.34 eV.", "Some polarisation reaches 1 per μm at 6.60 eV, and at 6.96 eV all of them do, a spread of 0.36 eV. The first polarisation lies perpendicular to the bc plane and the last at 19° from c, 73° apart.", "Up to 13 eV, the mean ε₂, smoothed by 0.1 eV, has peaks of 3.5 at 9.7 eV and 3.8 at 10.9 eV.", "The remaining notes are on the crystal's structure and ground state.", "The crystal lies 52 meV per atom above another structure of this formula, a measured one (COD 9014595) in space group Pnma."]}, "run_times": {"this_property": ["HSE06 single point with band energies (14 atoms, 36 k-points, bands at 4 k-points): 14 s on 16 vCPUs (AMD EPYC).", "r²SCAN single point with independent-particle optics (14 atoms, 108 k-points, 110 bands, k·p interpolation between the k-points): 56 s on 4 vCPUs (AMD EPYC).", "r²SCAN single point with independent-particle optics (14 atoms, 108 k-points, 1 k-point for the optics, 47 empty bands): 19 s on 4 vCPUs (AMD EPYC).", "Together these used 8.7 vCPU-minutes."]}}